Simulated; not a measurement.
{"formula": "W2B3", "space_group": "Imm2", "property": "orbital make-up of the electronic states", "method": {"name": "r²SCAN, with Löwdin's projections of the states", "program": "our DFT code", "known_error": "In our tests on 61 crystals, our DFT code and VASP agreed within 0.05 eV on a centre and 1 point on a share nine times in ten, but another choice of orbitals often changes a share by 10 to 60% of itself, and typically moves a centre by 0.1 eV, or by 0.3 for an early metal's d and 0.7 for a metal's p."}, "notes": ["Our DFT code projects the states on free atoms' orbitals, made orthogonal by Löwdin's method, and our own script averages over energy, so counts and shares are approximate.", "A shell's centre is the mean energy of the middle 80% of its filled states, over all its element's atoms, and its marks are the means around their 10% and 90% points. Its count includes its share of the bonds, so a formally empty shell has one too.", "Energies are from the Fermi level, and states are counted down to −17 eV. A shell may have gaps between its marks, so its centre is a mean and needn't be a level. Weight in a distant band can pull a mark far out, and the centre too.", "Densities of states are of both spins, and are converged to about 5%, except beside narrow peaks and in dips. Those at the Fermi level are averaged over about 0.1 eV, so beside a steep edge they take in its tail.", "The rest of the states lies in shells that aren't named, such as most elements' outer s, or in no orbital, as between the atoms. Most metals' empty p shells aren't projected on, so their neighbours' counts and shares take in part of that weight.", "These states are calculated without spin–orbit coupling, which would split W 5d."], "values": {"filled_shells": {"W 5d": {"electrons_per_atom": 4.9, "centre_eV": -4.39, "lower_mark_eV": -9.0, "upper_mark_eV": -1.3}, "B 2p": {"electrons_per_atom": 2.5, "centre_eV": -5.98, "lower_mark_eV": -10.9, "upper_mark_eV": -2.5}}, "states_at_the_fermi_level_per_eV_per_atom": 0.25, "mean_states_per_eV_per_atom_in_ranges_from_the_fermi_level": {"−1.5 to 0 eV": 0.18, "−0.3 to 0 eV": 0.24, "0 to 0.3 eV": 0.28, "0 to 1.5 eV": 0.35}, "shares_at_the_fermi_level_percent": {"W 5d": 75, "B 2p": 21, "the rest": 4}, "states_at_the_fermi_level_per_eV_per_atom_of_its_element": {"W 5d": 0.47, "B 2p": 0.086}}, "structure": {"cell": {"a": 3.034, "b": 3.081, "c": 10.373}, "sites": [["W", "2a", 0, 0, 0], ["W", "2b", 0, 0.5, 0.2444], ["B", "2a", 0, 0, 0.4128], ["B", "2a", 0, 0, 0.5838], ["B", "2b", 0, 0.5, 0.8215]], "relaxed_in": "r²SCAN", "starting_structure": "a calculated one from the Alexandria database"}, "ground_state": {"method": "r²SCAN", "program": "our DFT code", "energy_above_hull_meV_per_atom": 73, "magnetic_order": "none"}, "notes_on_the_results": {"notes": ["Within 1.5 eV of the Fermi level the density of states, per eV and atom and averaged over about 0.1 eV, is highest (0.44) at +1.30 eV. Within 1.5 eV of the Fermi level it is lowest (0.10) at −1.00 eV."]}, "run_times": {"this_property": ["Our DFT code, r²SCAN single point with density of states (5 atoms, 12×12×12 k-mesh, 22×22×22 k-mesh for the density of states): 22 s on 16 vCPUs (AMD EPYC)."]}}